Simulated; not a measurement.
{"formula": "YAg2SbS4", "space_group": "P2/m", "property": "Seebeck coefficient against doping and temperature", "of": {"carriers": "holes"}, "method": {"name": "Boltzmann equation at a constant relaxation time, on HSE06's bands with spin–orbit coupling, as our own script fitted them to its levels and r²SCAN's", "program": "The DFT code and BoltzTraP2 26.3.1", "known_error": "In our tests on 16 doped crystals with gaps under 1 eV in r²SCAN, it missed 66 measured coefficients by 20 μV/K in the median, and nine in ten by under 70."}, "notes": ["BoltzTraP2 interpolated the bands from 607 k-points that symmetry leaves distinct, and misses further points near the edges by about 1 meV.", "Each mass is that of one parabolic band with as many holes and the same conductivity or Seebeck coefficient. Those are of the holes alone, and count the undoped crystal's own among them.", "The values without an axis are for grains of all orientations side by side. In so low a symmetry the axes are the conductivity's principal ones, which are found anew at each doping and temperature.", "While one sign of carrier conducts, the coefficient depends on how the relaxation time changes with energy, and not on its length. The second set of values has scattering in proportion to the density of states, which in doped crystals missed measurements by more, nearly always falling short, and sometimes had the wrong sign.", "Doping only moves the Fermi level in the static crystal's bands, which is crude at 10²¹ per cm³. Phonon drag and polarons are left out, and whether the crystal can be so doped or so heated isn't calculated.", "The remaining notes are on the crystal's structure and ground state.", "r²SCAN puts Cu's and Ag's filled d levels too high, so such a compound's gap is typically 0.6 to 1.1 eV too narrow, and can close."], "caution": "Some of these results are doubtful; see the notes after them.", "values": {"net_doping_per_cm3": [1e+18, 1e+19, 1e+20, 1e+21], "seebeck_coefficient_microvolt_per_K": {"300 K": [369, 186, 104, 44], "600 K": [524, 335, 195, 80], "900 K": [506, 432, 257, 106]}, "seebeck_coefficient_with_scattering_by_density_of_states_microvolt_per_K": {"300 K": [307, 127, -6, 29], "600 K": [404, 212, 55, 52], "900 K": [374, 286, 117, 67]}, "seebeck_coefficient_by_axis_microvolt_per_K": {"best conducting": {"300 K": [367, 183, 78, 42], "600 K": [496, 305, 160, 76], "900 K": [532, 398, 227, 101]}, "second": {"300 K": [373, 193, 138, 48], "600 K": [565, 377, 262, 86], "900 K": [415, 494, 305, 113]}, "third": {"300 K": [378, 204, 178, 43], "600 K": [614, 426, 228, 79], "900 K": [547, 463, 278, 104]}}, "conductivity_over_relaxation_time_1e18_per_ohm_m_s": {"300 K": [0.12, 1.1, 10, 79], "600 K": [0.1, 1.0, 9.4, 76], "900 K": [0.11, 0.91, 8.6, 73]}, "conductivity_over_relaxation_time_by_axis_1e18_per_ohm_m_s": {"best conducting": {"300 K": [0.27, 2.7, 20, 100], "600 K": [0.22, 2.1, 17, 100], "900 K": [0.18, 1.6, 14, 98]}, "second": {"300 K": [0.047, 0.46, 5.0, 79], "600 K": [0.05, 0.5, 6.0, 75], "900 K": [0.08, 0.61, 6.5, 72]}, "third": {"300 K": [0.034, 0.33, 4.8, 54], "600 K": [0.046, 0.48, 5.3, 52], "900 K": [0.062, 0.53, 5.3, 49]}}, "undoped_seebeck_coefficient_microvolt_per_K": {"600 K": 40, "900 K": 20}, "undoped_seebeck_coefficient_with_scattering_by_density_of_states_microvolt_per_K": {"600 K": 64, "900 K": -22}, "undoped_seebeck_coefficient_by_axis_microvolt_per_K": {"best conducting": {"600 K": 412, "900 K": 259}, "second": {"600 K": -482, "900 K": -270}, "third": {"600 K": 34, "900 K": 75}}, "undoped_conductivity_over_relaxation_time_1e18_per_ohm_m_s": {"600 K": 0.0021, "900 K": 0.059}, "undoped_conductivity_over_relaxation_time_by_axis_1e18_per_ohm_m_s": {"best conducting": {"600 K": 0.003, "900 K": 0.076}, "second": {"600 K": 0.0021, "900 K": 0.069}, "third": {"600 K": 0.001, "900 K": 0.032}}, "undoped_carriers_of_each_sign_per_cm3": {"600 K": 1e+16, "900 K": 3.2e+17}, "fermi_level_below_the_valence_band_top_eV": {"300 K": [-0.04, 0.03, 0.16, 0.36], "600 K": [-0.16, -0.03, 0.12, 0.35], "900 K": [-0.31, -0.13, 0.06, 0.34]}, "conductivity_mass_in_electron_masses": {"300 K": [0.24, 0.25, 0.28, 0.36], "600 K": [0.27, 0.28, 0.3, 0.37], "900 K": [0.31, 0.31, 0.33, 0.39]}, "seebeck_mass_in_electron_masses": {"300 K": [0.38, 0.4, 0.81, 1.5], "600 K": [0.64, 0.67, 0.99, 1.4], "900 K": [0.95, 0.97, 1.1, 1.3]}, "highest_power_factor_over_relaxation_time_1e10_W_per_m_K2_s": {"300 K": 21, "600 K": 57, "900 K": 91}, "doping_at_that_power_factor_per_cm3": {"300 K": 4e+20, "600 K": 5e+20, "900 K": 6e+20}, "seebeck_coefficient_at_that_power_factor_microvolt_per_K": {"300 K": 75, "600 K": 118, "900 K": 144}, "with_a_coefficient_of_at_least_100_microvolt_per_K": {"highest_power_factor_over_relaxation_time_1e10_W_per_m_K2_s": {"300 K": 15}, "doping_at_that_power_factor_per_cm3": {"300 K": 2e+20}, "seebeck_coefficient_at_that_power_factor_microvolt_per_K": {"300 K": 100}}, "gap_of_these_bands_eV": 0.79}, "structure": {"cell": {"a": 6.645, "b": 3.972, "c": 6.937, "beta": 110.98}, "sites": [["Ag", "1a", 0, 0, 0], ["Ag", "1f", 0, 0.5, 0.5], ["Y", "1e", 0.5, 0.5, 0], ["Sb", "1g", 0.5, 0, 0.5], ["S", "2m", 0.259, 0, 0.7496], ["S", "2n", 0.2531, 0.5, 0.2466]], "relaxed_in": "r²SCAN", "starting_structure": "a calculated one from the Alexandria database"}, "ground_state": {"method": "r²SCAN", "program": "dft", "energy_above_hull_meV_per_atom": 53, "magnetic_order": "none"}, "notes_on_the_results": {"notes": ["The bands are r²SCAN's, corrected by a fit to HSE06's own levels at 46 k-points. Near the edges the fit misses a point that is left out of it by about 4 meV, on average.", "The bands have a gap of 0.79 eV, against a gap of 0.47 eV in r²SCAN with spin–orbit coupling. HSE06 was made self-consistent on a thin k-mesh, which can widen a narrow gap by about 0.05 eV.", "Within 0.3 eV of their top, the valence bands have maxima at the zone-boundary point k = (0, 0.5, 0) (one valley) and at a point near k = (0.25, 0.2, 0.25) (4 valleys, 0.17 eV lower). Here k is in the reciprocal axes of the conventional cell. Valleys with a barrier of under 15 meV between them count as one.", "The undoped crystal's own electrons and holes change the coefficient by 10 μV/K or more up to 10¹⁸ per cm³ at 900 K, and the second set's often at heavier doping and lower temperature too. Those values hang on the gap, and on giving electrons and holes the same relaxation time.", "The undoped values hang on the gap, and the coefficient above all on the assumption that electrons and holes have the same relaxation time. At 900 K the two sets disagree even in its sign, so the bands alone don't settle it. At 600 K they hold only for a perfect crystal, since a real one's defects can outnumber so few carriers. At 300 K the gap is too wide for the sums to give them.", "The highest power factor is sought among the dopings of 10¹⁷ to 10²¹ per cm³ that give the coefficient the carriers' own sign, and leave the Fermi level within 0.5 eV of the gap. At 300 K its coefficient is under 100 μV/K in size, so the carriers' own conduction of heat would leave a poor thermoelectric."]}, "run_times": {"this_property": ["r²SCAN+SOC single point with band energies, 8 runs (8 atoms, 120 k-points): from 6 s (bands at 14 k-points) to 67 s (bands at 132 k-points) on 16 vCPUs, summing to 2.8 min.", "Gaussian-process model of a hybrid's correction to the bands, 3 runs: 2 s each on 4 vCPUs (AMD EPYC), summing to 6 s.", "HSE06+SOC single point with band energies, 2 runs (8 atoms, 30 k-points, light settings): 38 s (bands at 15 k-points) and 2.4 min (bands at 19 k-points) on 16 vCPUs.", "BoltzTraP2, band interpolation and Boltzmann transport (8 atoms, 4 bands, 607 irreducible k-points): 8 s on 4 vCPUs (AMD EPYC).", "BoltzTraP2, band interpolation and search for valleys (8 atoms, 4 bands, 607 irreducible k-points): 7 s on 4 vCPUs (AMD EPYC).", "Together these used 96 vCPU-minutes."]}}